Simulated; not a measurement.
{"formula": "Sr2GaNbO6", "space_group": "Fm-3m", "property": "band gap", "method": {"name": "HSE06, without phonons or spin–orbit coupling, but for the values that name the coupling", "program": "dft"}, "structure": {"cell": {"a": 7.893}, "sites": [["Sr", "8c", 0.25, 0.25, 0.25], ["Ga", "4a", 0, 0, 0], ["Nb", "4b", 0.5, 0.5, 0.5], ["O", "24e", 0.2497, 0, 0]], "relaxed_in": "r²SCAN", "starting_structure": "a calculated one from the Materials Project"}, "values": {"band_gap_eV": 4.86, "gap_type": "direct", "valence_top_at": "Γ", "conduction_bottom_at": "Γ", "least_direct_gap_eV": 4.86, "band_gap_with_spin_orbit_eV": 4.82}, "measured": ["Measured on Sr2GaNbO6 (I4/m): band gap 3.8 eV (powder, diffuse reflectance)."], "ground_state": {"method": "r²SCAN", "program": "dft", "energy_above_hull_meV_per_atom": 0, "band_gap_eV": 3.81, "magnetic_order": "none"}, "notes_on_the_results": {"notes": ["The gap with spin–orbit coupling is HSE06's, less the 0.04 eV that the coupling takes from the gap in r²SCAN on this structure."], "on_the_method": {"known_error": "In our tests on 35 oxides of early transition metals to which it gave over 4 eV, HSE06's gap was always wider than the measured one, mostly an edge of absorption, by 1.0 eV on average."}}, "run_times": {"this_property": ["HSE06 single point (10 atoms, 4×4×4 k-mesh): 8 s on 16 vCPUs (AMD EPYC).", "r²SCAN+SOC single point with band energies (10 atoms, 4×4×4 k-mesh, with a search for the band edges over many further k-points): 7 s on 16 vCPUs (AMD EPYC).", "Together these used 4.0 vCPU-minutes.", "Of these, the runs added for a study of the band edges with spin–orbit coupling (methods run: r²SCAN+SOC) used 1.9 vCPU-minutes.", "A calculation may also rest on runs that weren't added for it."]}}